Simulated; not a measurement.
{"step": "cyclo[C(CH2CH3)(SiI2)CHCHCHCH]* → (EtCp)* + SiI2*", "abbreviations": {"EtCp": "ethylcyclopentadienyl, C7H9"}, "face": "IrSi(011)", "about": "Part of a network of reactions for the thermal atomic layer deposition of IrSi on itself. The slab was cut from the crystal at rev-vdW-DF2's lattice (a = 5.556, b = 3.295, c = 6.265 Å), and is 7.4 Å thick, with its lowest 50% of atoms held and Si outermost. In rev-vdW-DF2 it had the lowest surface energy, by only 1 to 3%, of 38 endings of 9 low-index faces that aren't polar, each in its smallest cell, at chemical potentials midway between those of the film's equilibria with its two neighbouring solids. In rev-vdW-DF2's tests of this slab with Cl, CO and an adatom, a finer k-mesh than the energies' moved an energy of adsorption by up to 0.03 eV (1.6%), and more held layers by 0.07 eV (4.1%), where the percentages are of those energies' mean size.", "method": "Plane-wave PAW DFT in our DFT code. rev-vdW-DF2 made the structures and vibrations, from starts that learned potentials proposed, and r²SCAN+rVV10, optB88-vdW and RPBE are single points on those structures. optB88-vdW is close kin to rev-vdW-DF2, so their agreement shows little, and RPBE has no dispersion, so it binds large fragments too weakly. A star marks what is adsorbed. Each fragment is alone in its cell on a clean face, where a film that grows is crowded and rough. Energies are electronic, with no zero-point energy unless they say so. The slab is Ir48Si48, with its lowest 48 atoms held, in a cell of 1.57 nm² by 27.5 Å, with a dipole correction. Its k-mesh is 2×2 shifted for structures and 2×2 shifted for energies, which are extrapolated from a Gaussian smearing of 0.2 eV. Each energy had a search for lower electronic states. rev-vdW-DF2's also tested for a magnet, and the other methods have spin only where it found one. Wavenumbers are with the slab held still, so by the reduced mass the stretch of a bond to one of its atoms is too low, by up to about half where that atom is much the lighter. Reactants and products are each at their lowest found, and apart, from runs that aren't among those timed here. Atoms count as bonded within 1.22 times the sum of their covalent radii plus 0.1 Å, and hollows of different stacking aren't told apart.", "search": "The learned potential PET-MAD began 18 scans and 40 guesses with the bonds half made, and refined the lowest, which it also tried at 24 other places. Another learned potential climbed from 32 copies of the lowest tops. DFT tried 3 of the lowest paths, and a lower one may exist. Moves between sites and conformers are taken to be faster than the step. One calculator jumped between all these structures, which is the likely cause of any warning on its trajectory's energy.", "known_errors": ["Against 15 barriers of small molecules on Ru, Rh, Ir and NiAl, derived from measurements (three are those of functionals that match molecular beams, one of them RPBE), the mean absolute error was 0.41 eV (46% of the mean size) in rev-vdW-DF2, 0.50 (55%) in r²SCAN+rVV10, 0.35 (39%) in optB88-vdW and 0.16 (18%) in RPBE. On average rev-vdW-DF2 put the 7 from the gas 0.56 eV (77%) too low, the 5 splittings on the surface 0.29 eV (31%) too low and the 3 recombinations 0.28 eV (22%) too high. In rev-vdW-DF2, 29 differences between them of over 0.2 eV (0.87 on average) were 58% off, and 86% had the right sign. So rev-vdW-DF2 missed our pass mark (0.2 eV and 25%, with differences under 50% off and 85% right in sign). RPBE met it. Trends between faces are barely tested. No measured case had a halogen, a precursor or a large ligand, or was on Mo or a silicide.", "A random 162 steps were searched again on PET-MAD alone, about three times as hard and from another seed. In rev-vdW-DF2 its top was over 0.1 eV lower (about 14% of a typical barrier) in 24, and that much higher in 11. Only 10 of the lower ones were converged saddles that lead to the products, and those were at most 0.5 eV lower.", "As a test of the program alone, VASP made r²SCAN+rVV10 single points on the same structures for 1099 steps of smaller fragments without spin. Its barriers differed from our DFT code's by a mean 0.004 eV (0.6% of their mean size), and by at most 0.03."], "outcome": "The top is a saddle that was converged on DFT's forces, with a negative curvature along its mode. DFT relaxations from its two sides gave the structures before and after it. Those could stop at 0.05 eV/Å, so either may be a shelf and no true minimum.", "top_above_the_reactants_eV": {"rev-vdW-DF2": 1.0, "r²SCAN+rVV10": 1.15, "optB88-vdW": 1.0, "RPBE": 0.85, "range": "0.30 eV, 30% of their mean size (0.15 eV without RPBE)"}, "reaction_energy_eV": {"rev-vdW-DF2": 0.13, "r²SCAN+rVV10": 0.07, "optB88-vdW": 0.06, "RPBE": -0.45, "range": "0.58 eV, 327% of their mean size (0.07 eV without RPBE)", "signs": "differ, but only by RPBE's"}, "rates": {"about": "By transition-state theory, at kT/h over the highest in free energy of the top and the two sides, with no tunnelling, diffusion or count of equivalent paths. Where two fragments meet, a constant is per site, and is to be multiplied by both coverages. The adsorbate's atoms vibrate harmonically on a rigid slab, with imaginary modes and those under 50 cm⁻¹ raised to that, which understates the entropy of what is loosely bound.", "°C": [200, 300, 400], "forward": {"rev-vdW-DF2_zero_point_change_to_the_top_eV": -0.07, "rev-vdW-DF2_prefactor_over_the_top_at_300_°C_per_s": "3.7e+13", "log10_rate_constant_per_s": {"rev-vdW-DF2": [3.5, 5.3, 6.6], "r²SCAN+rVV10": [1.9, 4.0, 5.5], "optB88-vdW": [3.6, 5.4, 6.7], "RPBE": [5.1, 6.6, 7.7], "range": [3.2, 2.6, 2.2], "range_without_RPBE": [1.7, 1.4, 1.2]}}, "backward": {"rev-vdW-DF2_zero_point_change_to_the_top_eV": -0.04, "rev-vdW-DF2_prefactor_over_the_top_at_300_°C_per_s": "4.6e+12", "log10_rate_constant_per_s": {"rev-vdW-DF2": [3.7, 5.3, 6.4], "r²SCAN+rVV10": [1.5, 3.5, 4.9], "optB88-vdW": [3.0, 4.7, 5.9], "RPBE": [-0.9, 1.5, 3.2], "range": [4.6, 3.8, 3.2], "range_without_RPBE": [2.2, 1.8, 1.5]}}}, "in_rev-vdW-DF2": {"apart": {"cyclo[C(CH2CH3)(SiI2)CHCHCHCH]*": "Si to 1 Ir; I to 1 Ir; C to 1 Si (×2); C to 1 Ir (×2)", "(EtCp)*": "C to 1 Si (×2); C to 1 Ir", "SiI2*": "Si to 2 Ir; I to 1 Si"}, "along_the_path": {"before": {"eV_against_the_top_on_the_structures_mesh": -0.61, "parting_C8–Si9_Å": 1.94, "bonded": "Si to 1 Ir and 1 Si; I to 1 Ir; I to 1 Si; C to 1 Si (×2); C to 1 Ir (×2)"}, "top": {"eV_against_the_top_on_the_structures_mesh": 0.0, "parting_C8–Si9_Å": 2.77, "bonded": "Si to 2 Ir; I to 1 Ir; I to 1 Si; C to 1 Si (×2); C to 1 Ir and 1 Si; C to 1 Ir"}, "after": {"eV_against_the_top_on_the_structures_mesh": -0.58, "parting_C8–Si9_Å": 3.74, "bonded": "Si to 2 Ir; I to 1 Si; C to 1 Si; C to 1 Ir"}}, "at_the_top": {"bonds_to_the_slab_Å": {"Si9–Ir(s)": [2.39, 2.42], "I10–Ir(s)": [3.02], "I11–Si(s)": [2.63], "C12–Si(s)": [1.97], "C14–Ir(s)": [2.33], "C14–Si(s)": [2.43], "C16–Ir(s)": [2.32], "C18–Si(s)": [2.03]}, "own_bonds_Å": {"C1–C5": 1.54, "C5–C8": 1.5, "Si9–I10": 2.69, "Si9–I11": 3.01, "C8–C12": 1.49, "C12–C14": 1.51, "C14–C16": 1.42, "C8–C18": 1.47, "C16–C18": 1.51}, "bader_charge_e": -0.72, "bader_charges_e": {"C1": 0.03, "C5": 0.07, "C8": -0.05, "Si9": 0.88, "I10": -0.31, "I11": -0.4, "C12": -0.53, "C14": -0.11, "C16": -0.1, "C18": -0.46}, "work_function_eV": {"clean": 4.95, "with_it": 4.38}, "d_band_centre_of_the_bonded_atoms_when_clean_eV": -2.11, "largest_move_of_a_slab_atom_Å": 0.31, "wavenumbers_cm-1": "137i 31 40 41 60 63 77 80 109 147 165 186 202 224 232 286 327 348 369 403 573 583 665 739 780 786 821 853 892 914 917 927 930 1002 1016 1044 1109 1169 1194 1243 1278 1295 1305 1353 1372 1424 1442 1451 2932 2940 2974 3004 3016 3018 3020 3053 3064", "structure_Å": "C1 0.00 0.00 5.04; H2 -0.50 0.17 6.01; H3 0.26 -1.07 4.97; H4 0.94 0.58 5.04; C5 -0.92 0.44 3.89; H6 -1.87 -0.13 3.94; H7 -1.17 1.50 4.02; C8 -0.26 0.21 2.56; Si9 -2.24 1.61 1.21; I10 -1.39 3.93 2.27; I11 -4.79 1.06 2.72; C12 -0.09 -1.18 2.06; H13 -0.36 -1.97 2.77; C14 1.33 -1.23 1.52; H15 1.91 -2.15 1.54; C16 1.89 0.07 1.55; H17 2.96 0.28 1.60; C18 0.86 1.04 2.08; H19 1.21 1.84 2.75; Ir(s) -3.30 2.47 -0.78; Ir(s) -1.29 0.54 -0.70; Ir(s) -1.64 5.01 -0.53; Si(s) -5.26 1.31 0.15; Si(s) -0.70 -1.61 0.24; Ir(s) 1.41 -0.44 -0.66; Si(s) 0.68 1.76 0.19"}}, "run_times": ["a search for a fragment's poses with the learned potential PET-MAD (115 atoms): 878 s on 16 vCPUs (Intel Xeon).", "a search for a step's saddles with the learned potential PET-MAD (115 atoms): 2,118 s on 16 vCPUs (AMD EPYC).", "rev-vdW-DF2 search for a saddle and its ends in our DFT code, with the learned potential PET-MAD choosing the steps, 2 runs (115 atoms): 517 to 9,473 s each on 16 vCPUs (AMD EPYC, Intel Xeon).", "rev-vdW-DF2 relaxation of a slab in our DFT code (96 atoms): 55 s on 16 vCPUs (AMD EPYC).", "rev-vdW-DF2 single point on a slab in our DFT code, with a search for lower electronic states, 3 runs (96 to 115 atoms): 26 to 410 s each on 16 vCPUs (AMD EPYC).", "r²SCAN+rVV10 single point on a slab in our DFT code, with a search for lower electronic states, 2 runs (96 to 115 atoms): 158 to 161 s each on 16 vCPUs (AMD EPYC).", "optB88-vdW single point on a slab in our DFT code, with a search for lower electronic states, 2 runs (96 to 115 atoms): 31 to 231 s each on 16 vCPUs (AMD EPYC, Intel Xeon).", "RPBE single point on a slab in our DFT code, with a search for lower electronic states, 2 runs (96 to 115 atoms): 26 to 57 s each on 16 vCPUs (AMD EPYC).", "searches for saddles and their ends with a learned potential, and not DFT (115 atoms): 47 s on one shared H100.", "rev-vdW-DF2 force constants of an adsorbate by finite differences in our DFT code, 4 runs (115 atoms): 603 to 1,653 s each on 16 vCPUs (AMD EPYC, Intel Xeon)."]}